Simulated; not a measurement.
{"formula": "ScFe2GeC", "space_group": "Cmcm", "property": "Bader charges", "method": {"name": "r²SCAN, with Bader's analysis of the density", "program": "our DFT code", "known_error": "In our tests on over 100 crystals, our DFT code's and VASP's mean charges of an element differed by 0.01 e in the median, and by about 0.3 e at most, in perchlorates, where our DFT code's match a calculation with all the electrons."}, "notes": ["A Bader charge is not an oxidation state: in a salt it's usually smaller, and in an alloy it also counts how the atoms share the space.", "Our own script averages the atoms' charges, and gives any maximum of the density on a bond between two like atoms of a non-metal or metalloid to those atoms.", "Electrons between the atoms, as in an electride, count as an atom's unless the density has a maximum there.", "The remaining notes are on the crystal's structure and ground state.", "r²SCAN puts the magnetic metals Cr, Fe and Co too low in energy beside many of their compounds, so one that has been made can seem unstable, most of all where that element is among its competing phases.", "r²SCAN can give a metal moments that are too large, or that the real one lacks, and can choose the wrong order."], "structure": {"cell": {"a": 3.405, "b": 10.878, "c": 7.05}, "sites": [["Sc", "4c", 0, 0.4693, 0.25], ["Fe", "8f", 0, 0.1603, 0.0504], ["Ge", "4c", 0, 0.7413, 0.25], ["C", "4a", 0, 0, 0]], "relaxed_in": "r²SCAN", "starting_structure": "a calculated one from the Alexandria database"}, "values": {"mean_charges_e": {"Sc": 1.73, "Fe": 0.23, "Ge": -0.66, "C": -1.53}, "mean_basin_volumes_Å3": {"Sc": 10.3, "Fe": 12.1, "Ge": 17.3, "C": 13.5}}, "ground_state": {"method": "r²SCAN", "program": "our DFT code", "energy_above_hull_meV_per_atom": 59, "magnetic_order": "antiferromagnetic"}, "run_times": {"this_property": ["Our DFT code, r²SCAN single point with Bader charges (20 atoms, 330 k-points, spin-polarised): 53 s on 16 vCPUs (AMD EPYC)."]}}